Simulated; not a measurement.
{"formula": "Y3BiO3", "space_group": "C2/m", "property": "lattice thermal conductivity", "of": {"temperature_K": 600}, "method": {"name": "the phonons' Boltzmann equation with three-phonon, four-phonon and isotope scattering, and wave-like tunnelling between branches, on forces from r²SCAN", "program": "The DFT code, phono3py 4.13 and FourPhonon 1.3, with our own scripts for the force constants", "known_error": "In our tests near 300 K, some in PBEsol, crystals that were too anharmonic for this method or had imaginary modes came out at 0.3 to 4 times the measured value."}, "notes": ["The crystal is taken as perfectly ordered, and any mixing of its elements on one kind of site, as in a solid solution, would usually lower the conductivity, and greatly if their masses differ widely.", "An element's sites are numbered in the order in which the structure lists them.", "Wavevectors q are in the reciprocal axes of the conventional cell.", "The vibrations are calculated without spin–orbit coupling, which can shift them with such heavy atoms."], "caution": "Some of these results are doubtful; see the notes after them.", "values": {"conductivity_W_per_m_K": null}, "structure": {"cell": {"a": 13.114, "b": 3.897, "c": 11.737, "beta": 118.43}, "sites": [["Y", "4i", 0.1221, 0, 0.4403], ["Y", "4i", 0.1291, 0, 0.9038], ["Y", "4i", 0.3459, 0, 0.795], ["Bi", "4i", 0.3815, 0, 0.3197], ["O", "4i", 0.0623, 0, 0.1911], ["O", "4i", 0.3108, 0, 0.5922], ["O", "4i", 0.3374, 0, 0.9857]], "relaxed_in": "r²SCAN", "starting_structure": "a guess, made by putting other elements into another crystal's structure, and relaxing or resizing it with learned potentials"}, "ground_state": {"method": "r²SCAN", "program": "dft", "energy_above_hull_meV_per_atom": 36, "magnetic_order": "none"}, "notes_on_the_results": {"notes": ["The conductivity isn't settled, since at 600 K the calculated widths of its phonons are on average 9.7% of their frequencies, and we trust this perturbation theory only up to 8%. The fitted force constants give no imaginary phonon.", "The solution itself came to 1.14 W/(m K), as a mean over directions. That and the figures below may be far off, and count as no values. In our tests, crystals that were too anharmonic mostly came out at 0.4 to 0.9 times their measured conductivities, but CuI at 4 times. The force constants were fitted to the forces in 100 randomly displaced supercells, with Born charges found by perturbation theory with r²SCAN.", "By direction, the solution came to 1.15 W/(m K) along a, 1.38 along b and 0.96 along c, and its principal values are 0.90, 1.15 and 1.38. The lowest lies 1° from the normal to a and b.", "The heat capacity is 2.12 MJ/(m³ K). In displacements as large as classical thermal motion's, the cubic forces are 23% of the harmonic ones. The strongest bonds set that figure, which says little of a loosely held atom. Over all the modes, most of which carry little heat, the phonons' widths are on average 9.7% of their frequencies. Four-phonon collisions make 20% of the scattering of those that carry the heat.", "Half of the heat is carried by phonons below 45 cm⁻¹, and nine tenths below 210, in a spectrum that reaches 569. Half is carried by free paths of over 13 nm, in modes that hold 0.53% of the heat capacity. Half is carried by phonons that are faster than 2.4 km/s, and half by those that live longer than 4.5 ps. These medians follow whichever modes still carry the heat, so more scattering can raise them.", "By frequency, in steps of 50 cm⁻¹ from zero, the shares of the heat are 59, 15, 8, 6, 4, 2, 0 and 1%, with 4% above 400. By branch, counted from the lowest at each wavevector, the first 6 carry 21, 27, 21, 3, 2 and 1%, and the other 36 together 27%.", "These are the 8 modes with the largest shares of the heat on this mesh of 650 wavevectors, each with its number of equivalent wavevectors, its frequency, speed and lifetime, and their joint share: branch 3 at q = (1/5, 0, −1/5), ×2, 30 cm⁻¹, 4.5 km/s, 16 ps, 3.5%; branch 1 at q = (1/5, 1/13, −1/5), ×4, 23 cm⁻¹, 2.4 km/s, 29 ps, 3.4%; branch 3 at q = (1/5, 1/13, 0), ×4, 45 cm⁻¹, 4.7 km/s, 7.6 ps, 3.3%; branch 3 at q = (0, 1/13, 0), ×2, 35 cm⁻¹, 5.2 km/s, 7.9 ps, 2.7%; branch 2 at q = (1/5, 0, 0), ×2, 16 cm⁻¹, 2.7 km/s, 34 ps, 2.5%; branch 2 at q = (0, 1/13, 0), ×2, 18 cm⁻¹, 2.7 km/s, 26 ps, 2.5%; branch 3 at q = (1/5, 0, 0), ×2, 29 cm⁻¹, 4.8 km/s, 9.4 ps, 2.1%; branch 3 at q = (1/5, 1/13, −1/5), ×4, 46 cm⁻¹, 4.6 km/s, 4.5 ps, 1.8%. The modes nearest Γ also stand for the longer waves that the mesh misses, so their shares, and those of the lowest frequencies, depend on the mesh. The four-phonon rates are sampled at random, so the lifetime and share of a mode that is scattered mostly that way can be far off.", "It would be 21% higher without four-phonon scattering, the same with one isotope of each element, and the same by relaxation times. Tunnelling between modes gives 31% of it, or 0.36 W/(m K), which is left out of the shares of the heat above. Our own correction for the longest sound waves, which phono3py's mesh samples poorly, gives 10% of the conductivity. In grains of 100 nm, whose walls scatter every phonon, it is 1.00 W/(m K), or 88% as much. Of the heat in those grains, tunnelling aside, half is carried below 48 cm⁻¹ and nine tenths below 231, and the lowest three branches carry 61%. With the bulk crystal's tunnelling, the conductivity within such a grain is 0.99 W/(m K) along a, 1.22 along b and 0.84 along c. Tunnelling isn't calculated again for the mean values without four-phonon scattering, with one isotope of each element and in grains, but is held at 0.36 W/(m K).", "By the fitted force constants, the lowest optical mode at Γ is 58 cm⁻¹, moving the atoms mostly along a, with 58% of its kinetic energy on Bi and 39% on Y (20% on Y3 and 18% on Y2); and the lowest mode of the waves that double the cell, at q = (0, 0, 1/2), is 36 cm⁻¹, moving the atoms mostly along b, with 56% of its kinetic energy on Bi and 37% on Y (23% on Y2 and 13% on Y3). Under 40 cm⁻¹ the fit can be off by tens of cm⁻¹, and can hide a weak instability.", "At 600 K its phonons are strongly damped. Heat then also shifts their frequencies, which is left out, and can change the value by a third or more.", "A separate calculation of its harmonic spectrum, by frozen waves, found no imaginary mode at its own wavevectors.", "The remaining notes are on the crystal's structure and ground state.", "In r²SCAN, a gap as narrow as this crystal's is often half the real one, or less."]}, "run_times": {"this_property": ["Drawing of randomly displaced supercells: 1 s on 4 vCPUs (Intel Xeon).", "r²SCAN single point, 92 runs: from 10 s (56 atoms, 5 k-points) to 58 s (70 atoms, 24 k-points) on 16 vCPUs (AMD EPYC), summing to 32 min.", "r²SCAN single point, 12 runs (42 atoms, 2×2×2 k-mesh): 24 to 42 s each on 4 vCPUs (AMD EPYC), summing to 6.1 min.", "r²SCAN DFPT permittivity and Born charges with their ground state (14 atoms, 108 k-points, 192-point k-mesh for the density and further k-points of its own for the field's response): 2.8 min on 16 vCPUs (AMD EPYC).", "phono3py and FourPhonon, phonon Boltzmann transport with three-phonon scattering and randomly sampled four-phonon processes, after a fit of force constants to given forces (14 atoms, 650 three-phonon q-points): 6.2 min on 16 vCPUs (AMD EPYC).", "Together these used 11 vCPU-hours."]}}